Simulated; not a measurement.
{"formula": "CsPbPO4", "space_group": "Pnma", "property": "refractive index and optical absorption", "method": {"name": "r²SCAN by independent particles, moved to HSE06's gap, without excitons, local fields, phonons or spin–orbit coupling", "program": "dft", "known_error": "In our tests on 54 crystals with direct gaps over 1.2 eV, it missed the refractive index measured below the gap by 3% on average, while Abbe numbers were about a quarter too high, and absorption near the edge was often only half the measured."}, "notes": ["If p, d or f levels of Pb form a band edge, spin–orbit coupling mixes them, which can brighten a weak or forbidden transition, though not one that parity forbids, and can shrink the spread between polarisations.", "The onsets share the error of HSE06's gap. In our tests on 56 compounds of Tl, Pb or Bi, HSE06 without spin–orbit coupling missed the measured gap by 0.5 eV on average, and was usually too wide.", "Coordinates of k are in the reciprocal axes of the conventional cell.", "The remaining notes are on the crystal's structure and ground state.", "The gap in r²SCAN is typically 20 to 30% too narrow, by our tests.", "With spin–orbit coupling a gap in r²SCAN is usually too narrow, so it needn't be nearer the real one than the gap without."], "caution": "Some of these results are doubtful; see the notes after them.", "structure": {"cell": {"a": 9.956, "b": 5.672, "c": 9.092}, "sites": [["Cs", "4c", 0.0235, 0.25, 0.1492], ["Pb", "4c", 0.1582, 0.25, 0.593], ["P", "4c", 0.3336, 0.25, 0.9129], ["O", "4c", 0.3981, 0.25, 0.7599], ["O", "4c", 0.4432, 0.25, 0.0351], ["O", "8d", 0.2448, 0.0267, 0.9336]], "relaxed_in": "r²SCAN", "starting_structure": "a calculated one from the Materials Project"}, "values": {"refractive_index_at_long_wavelengths": 1.8, "electronic_permittivity": 3.23, "refractive_index_at_589_nm": 1.83, "refractive_index_at_589_nm_by_polarisation": {"along a": 1.84, "along b": 1.83, "along c": 1.82}, "birefringence_at_long_wavelengths": 0.018, "birefringence_at_589_nm": 0.02, "abbe_number": 36, "onset_of_direct_absorption_at_1_per_μm_eV": 5.37, "onset_above_band_gap_eV": 0.07, "onset_of_direct_absorption_at_10_per_μm_eV": 5.72, "direct_absorption_at_589_nm_per_μm": 0, "efficiency_of_an_ideal_solar_cell_0.5_μm_thick_by_direct_absorption_percent": 0.0}, "ground_state": {"method": "r²SCAN", "program": "dft", "energy_above_hull_meV_per_atom": 0, "magnetic_order": "none"}, "notes_on_the_results": {"notes": ["Every transition is moved up by 0.76 eV, which makes the least direct gap 5.36 eV, as in HSE06. The band gap in HSE06 is 5.30 eV, and without phonons nothing is absorbed between the two.", "The transition across r²SCAN's least direct gap, at a point near k = (0, 0.33, 0), is weak: its Kane energy 2|p|²/m is 0.55 eV, as a mean over polarisations (1.7 along a, 0.00 along b and 0.00 along c). The first transition at that point whose mean Kane energy is 1 eV or more lies 0.65 eV higher.", "Some polarisation reaches 1 per μm at 5.36 eV, and at 5.63 eV all of them do, a spread of 0.28 eV. By axis, it is first reached at 5.36 eV along a, 5.38 eV along b and 5.63 eV along c.", "Up to 12 eV, the mean ε₂, smoothed, has a peak of 3.8 at 6.9 eV.", "Spin–orbit coupling, which is left out, narrows the least direct gap by 0.55 eV, and may move the onsets by as much."]}, "run_times": {"this_property": ["HSE06 single point with band energies (28 atoms, 12 k-points, bands at 5 k-points): 38 s on 16 vCPUs (AMD EPYC).", "r²SCAN single point with independent-particle optics, 2 runs (28 atoms, 45 k-points): 52 s (1 k-point for the optics, 61 empty bands) and 11 min (101 empty bands) on 4 vCPUs (AMD EPYC).", "Together these used 56 vCPU-minutes."]}}